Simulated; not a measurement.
{"formula": "YAlO3", "space_group": "Pnma", "property": "the elastic constants, and the bulk, shear and Young's moduli", "method": {"name": "small strains, starting from the crystal as relaxed in vdW-DF2", "program": "VASP 6.6.1", "run_in": "vdW-DF2", "as_run": ["VASP strained the relaxed crystal, in vdW-DF2."], "in_general": "The cell is strained slightly along each independent direction, its atoms are relaxed, and the elastic constants are read from the stresses, in the ground state's own method and magnetic order. The moduli are Hill's means for a dense polycrystal at 0 K. They say how a perfect crystal gives at first, and nothing of when it yields or breaks. Our DFT code, VASP or ABINIT gives the forces and stresses, and our own scripts fit the constants to them. Outside our DFT code they also relax the atoms, and they correct VASP's stress for its cutoff."}, "notes": ["VASP strained the relaxed crystal, in vdW-DF2."], "values": {"bulk_modulus_in_GPa": 179, "shear_modulus_in_GPa": 108, "Young's_modulus_in_GPa": 269}, "structure": {"cell": {"a": 5.459, "b": 7.535, "c": 5.284}, "sites": [["Y", "4c", 0.0554, 0.25, 0.4875], ["Al", "4a", 0, 0, 0], ["O", "4c", 0.4751, 0.25, 0.588], ["O", "8d", 0.2048, 0.5462, 0.7044]], "relaxed_in": "vdW-DF2", "starting_structure": "a calculated one from the Materials Project"}, "notes_on_the_results": {"notes": ["Elastic constants in GPa (atoms relaxed under strains of about 1%, x along a and y in the plane of a and b): C₁₁ = 284, C₁₂ = 124, C₁₃ = 100, C₂₂ = 293, C₂₃ = 125, C₃₃ = 345, C₄₄ = 127, C₅₅ = 85.4, C₆₆ = 149.", "A polycrystal, by Hill's mean: bulk modulus 179 GPa, shear modulus 108 GPa, Young's modulus 269 GPa, Poisson's ratio 0.25."]}, "run_times": {"this_calculation": ["The learned potential PET-OMat, finite-difference Hessian to precondition DFT's relaxation, 7 runs (20 atoms): 10 to 12 s each on 4 vCPUs (AMD EPYC), summing to 75 s.", "VASP, vdW-DF2 relaxation in a fixed cell for the elastic constants, 7 runs (20 atoms, 96 k-points): from 4.8 min (3 steps) to 8.4 min (4 steps) on 32 vCPUs, summing to 43 min.", "Together these used 23 vCPU-hours."]}}